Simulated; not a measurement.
{"film": "amorphous Si₂N₂O", "gas": "He", "method": "Plane-wave PAW DFT in VASP 6.6.1, at Γ, in fixed periodic cells with one neutral molecule or atom of the gas. The learned potential PET-MAD-S 1.6, with D3, proposed the sites and paths, and chose the optimiser's steps. Any structure here was then relaxed on r²SCAN+rVV10's own forces, with a cutoff of 400 eV and VASP's standard PAW datasets for most non-metals. Those settings also gave the vibrations, and leave multiple bonds such as N₂'s about 1% too long. Energies are single points at those structures, with more accurate datasets and a cutoff of 600 eV, in r²SCAN+rVV10, rev-vdW-DF2, PBE0-D3(BJ) and r²SCAN. The last lacks long-range dispersion, and any of them may prefer another site or path than the first's. Spin is assumed to be absent. Energies have no zero-point or thermal term, unless they say so.", "cells": "The film is modelled by 6 periodic cells, with no surface, which were chosen from 32 for a low energy, a wide gap and few dangling bonds. First the learned potential PET-MAD-S 1.6 quenched 1 from the melt at a median of about 60 K/ps, with springs to keep hot anions from pairing; learned NEP potentials quenched 5 from the melt at a median of about 4 K/ps and a chosen density, with springs against gas molecules, and the learned PET-MAD-S 1.6 annealed those. r²SCAN, in an earlier build of our DFT code, then aged each by keeping whichever of over 100 local disturbances lowered it, and r²SCAN+rVV10 relaxed it to zero stress. This case tried 5 of them, with their atoms relaxed again in VASP.", "check_against_measurements": "This case has no verdict of its own. r²SCAN+rVV10's medians, with zero-point energy, were compared with measurements by marks that were set beforehand. For He, Ne, H₂, O₂, Ar and N₂ in plain, melt-quenched amorphous SiO₂ they're 0.07 eV from silica glass's heats of solution on average, and five bind too strongly. That passes the mark of 0.1 eV, but is 64% of their mean size, so it shows little more than that they're small. SiO₂ of ordinary density that was built by bond switching does the same.", "known_errors": "These are in r²SCAN+rVV10, with percentages of the values' mean size. A case's cells scatter by 0.12 eV (33%) on average, as a standard deviation, so a median of five is itself rough. In cells of 22 films, nearly all of light elements, eight k-points, relaxing at the final settings, or single points in a second code (our DFT code) each moved the value by at most 0.006 eV (under 2%) on average, as did eight copies of the cell with one molecule, in the learned potential. A harder search from another seed found a site more than 0.05 eV lower in 1 of 30 cells, by 0.38 eV (57% of that one).", "film_alone": {"atoms_in_a_cell": {"N": 44, "O": 22, "Si": 44}, "density_g_per_cm3": 2.83, "median_gap_at_Γ_eV": {"r²SCAN+rVV10": 3.74, "rev-vdW-DF2": 3.25, "PBE0-D3(BJ)": 5.47, "r²SCAN": 3.81}}, "definitions": "A cell's energy of solution is that of moving one molecule or atom from the vacuum to the lowest site found in that cell, and is negative where it binds. The gas has to stay whole, with no new covalent bond, though it may bind to a metal's ion, and H₂O, NH₃, HF and H₂ to any cation. The potential relaxed it from dozens of starts in each cell, and r²SCAN+rVV10 from the lowest few of those. A real film also has rare sites that cells so small lack, which could hold the first of a gas more tightly. The gas's vibrations are harmonic, with the film held. One whose force constant is negative or under 0.05 eV/Å² is listed as soft, and is raised to that wherever it's used. The film's strain energy is that of its atoms as they stand, with the gas taken away, minus the relaxed film's. Two of the film's atoms count as bonded up to 0.33 Å beyond their covalent radii's sum, but not a metal to a metal, Si or Ge, nor two cations that only share an edge. A bond is listed as broken or made only if their distance also changes by more than 0.5 Å.", "cells_with_a_value": 5, "median_energy_of_solution_eV": {"r²SCAN+rVV10": 0.01, "rev-vdW-DF2": 0.01, "PBE0-D3(BJ)": 0.0, "r²SCAN": 0.06}, "methods_with_dispersion_agree": {"on_the_sign": false, "spread_eV": 0.01}, "r²SCAN+rVV10's_median_with_the_gas's_zero-point_energy_eV": 0.03, "by_cell": {"cell 1": {"energy_above_the_free_gas_eV": {"r²SCAN+rVV10": -0.03, "rev-vdW-DF2": -0.04, "PBE0-D3(BJ)": -0.02, "r²SCAN": 0.03}, "r²SCAN+rVV10": {"zero-point_energy_above_the_free_gas's_eV": 0.03, "gas's_wavenumbers_per_cm": [110, 160, 180], "nearest_contacts_Å": "He···O 2.76, He···O 2.80, He···O 2.81, He···O 2.91, He···Si 3.02, He···N 3.07", "gas's_Bader_charge": -0.02, "from_its_centre_to_the_untouched_film's_nearest_atom_Å": 2.75, "film's_largest_move_Å": "O 0.02", "film's_strain_energy_eV": 0.0, "film's_bonds_changed": "none", "film's_atoms_within_4_Å_of_that_centre": "O -2.08 1.81 0.20; O -0.24 -1.58 -2.31; O -1.70 -1.94 1.11; O 2.32 0.94 1.48; Si 2.47 1.73 0.10; N 2.75 0.64 -1.21; O -0.08 2.08 2.32; N 2.81 -1.56 0.51; Si -1.39 2.55 1.47; N 1.35 2.94 -0.43; N 0.74 -2.16 2.40; N 0.97 -3.23 -0.48; Si 1.04 -2.54 -2.02; Si 1.70 -2.78 1.02; O -0.91 2.88 -1.90; Si 3.13 -0.44 1.74; Si -0.97 -2.52 2.45; Si 3.40 -1.00 -1.06; Si -0.15 3.72 -0.73; N 2.50 -1.77 -2.31; N -2.98 -2.02 -1.38; Si -1.70 -2.20 -2.69; Si -2.93 -2.67 0.29; N -3.98 0.09 0.06"}}, "cell 2": {"energy_above_the_free_gas_eV": {"r²SCAN+rVV10": 0.02, "rev-vdW-DF2": 0.02, "PBE0-D3(BJ)": 0.02, "r²SCAN": 0.08}, "r²SCAN+rVV10": {"zero-point_energy_above_the_free_gas's_eV": 0.04, "gas's_wavenumbers_per_cm": [150, 200, 250], "nearest_contacts_Å": "He···O 2.60, He···O 2.62, He···O 2.63, He···N 2.95, He···N 3.03, He···N 3.06", "gas's_Bader_charge": -0.02, "from_its_centre_to_the_untouched_film's_nearest_atom_Å": 2.58, "film's_largest_move_Å": "O 0.03", "film's_strain_energy_eV": 0.0, "film's_bonds_changed": "none", "film's_atoms_within_4_Å_of_that_centre": "O -2.11 1.02 1.13; O 0.59 -0.69 -2.46; O 1.40 -0.83 2.07; N -0.87 -2.63 -1.00; N 2.34 1.72 -0.88; N -0.17 1.84 -2.44; N 0.11 3.12 0.13; Si 0.99 2.66 -1.36; Si 0.33 -2.26 -2.21; Si 1.58 0.60 2.85; N 2.10 1.84 1.81; Si -2.75 -0.23 1.91; O -2.89 -1.52 0.88; Si 0.65 2.76 1.84; N 1.50 -2.87 -1.09; N 0.06 1.50 3.10; Si 0.24 -3.49 0.03; O -2.66 -0.89 -2.10; Si 0.44 0.57 -3.49; Si -2.91 2.13 0.26; N -2.91 1.70 -1.42; Si -2.39 -2.46 -1.66; Si 3.25 1.96 0.58; Si 1.56 -2.34 2.65; Si -1.71 2.58 -2.36; N -1.89 -0.51 3.37; N 0.65 -3.44 1.74; Si 3.10 1.04 -2.30"}}, "cell 3": {"energy_above_the_free_gas_eV": {"r²SCAN+rVV10": 0.01, "rev-vdW-DF2": 0.01, "PBE0-D3(BJ)": 0.0, "r²SCAN": 0.06}, "r²SCAN+rVV10": {"zero-point_energy_above_the_free_gas's_eV": 0.03, "gas's_wavenumbers_per_cm": [70, 160, 240], "nearest_contacts_Å": "He···N 2.78, He···N 2.78, He···O 2.78, He···O 2.88, He···O 3.08, He···Si 3.16", "gas's_Bader_charge": -0.02, "from_its_centre_to_the_untouched_film's_nearest_atom_Å": 2.76, "film's_largest_move_Å": "O 0.03", "film's_strain_energy_eV": 0.0, "film's_bonds_changed": "none", "film's_atoms_within_4_Å_of_that_centre": "N -0.79 2.66 0.13; N -1.22 -2.46 0.41; O 2.56 -1.03 0.33; O 1.58 -1.62 -1.77; O -0.86 -1.82 -2.34; Si -1.84 -2.29 -1.15; N 2.60 1.11 -1.44; Si 2.08 -0.21 -2.40; N -0.31 -1.10 3.07; Si -1.28 -2.19 2.13; Si 2.50 -2.33 -0.61; N -1.75 1.55 2.60; Si -0.90 2.82 1.88; N 2.05 0.45 2.83; Si 3.07 -0.42 1.73; Si -2.41 2.61 -0.59; Si 0.51 3.66 -0.49; N 1.13 0.80 -3.48; N -3.15 1.40 -1.58; Si -1.13 0.35 3.65; N -3.81 0.05 0.68; Si 1.38 -0.99 3.50; N 0.67 2.98 2.51; Si 1.96 2.17 -2.71"}}, "cell 4": {"energy_above_the_free_gas_eV": {"r²SCAN+rVV10": 0.08, "rev-vdW-DF2": 0.11, "PBE0-D3(BJ)": 0.08, "r²SCAN": 0.13}, "r²SCAN+rVV10": {"zero-point_energy_above_the_free_gas's_eV": 0.04, "gas's_wavenumbers_per_cm": [100, 240, 330], "nearest_contacts_Å": "He···O 2.50, He···O 2.52, He···O 2.54, He···Si 2.71, He···N 2.84, He···O 2.85", "gas's_Bader_charge": -0.02, "from_its_centre_to_the_untouched_film's_nearest_atom_Å": 2.48, "film's_largest_move_Å": "O 0.03", "film's_strain_energy_eV": 0.01, "film's_bonds_changed": "none", "film's_atoms_within_4_Å_of_that_centre": "O -0.25 1.83 1.69; O 0.70 -1.61 -1.81; O -1.81 -1.48 1.01; Si 1.37 1.84 1.44; N 0.26 0.90 -2.68; O 2.19 0.51 1.74; N -2.27 -0.73 -1.81; N 1.70 2.50 -0.16; Si 1.60 1.90 -1.73; Si 1.47 -0.53 -2.71; Si -1.50 0.57 -2.70; Si -0.89 -2.73 1.55; O 0.26 -3.30 0.57; N 2.69 0.57 -2.17; N 0.03 -2.10 2.83; N -2.63 1.70 -1.99; Si -3.38 -1.13 1.17; Si 0.56 -3.38 -1.84; Si -1.25 2.81 2.51; Si -3.63 0.31 -1.59"}}, "cell 5": {"energy_above_the_free_gas_eV": {"r²SCAN+rVV10": -0.06, "rev-vdW-DF2": -0.07, "PBE0-D3(BJ)": -0.06, "r²SCAN": -0.01}, "r²SCAN+rVV10": {"zero-point_energy_above_the_free_gas's_eV": 0.02, "gas's_wavenumbers_per_cm": ["soft", 80, 110], "nearest_contacts_Å": "He···O 3.08, He···O 3.17, He···O 3.20, He···N 3.22, He···Si 3.27, He···Si 3.46", "gas's_Bader_charge": -0.01, "from_its_centre_to_the_untouched_film's_nearest_atom_Å": 3.08, "film's_largest_move_Å": "O 0.00", "film's_strain_energy_eV": 0.0, "film's_bonds_changed": "none", "film's_atoms_within_4_Å_of_that_centre": "O 1.54 0.51 2.62; O -0.93 1.41 2.68; O -2.89 -1.23 0.61; N -0.36 -1.39 2.89; Si 0.09 0.26 3.26; Si 0.31 -2.76 2.08; O -0.46 -3.36 0.75; N -3.06 0.05 -1.70; O 1.87 -2.50 1.60; N 1.26 -0.59 -3.34; N 3.48 0.95 0.48; O 0.84 3.12 -1.71; N -1.15 -1.14 -3.30; N -0.97 1.65 -3.16; Si -3.76 0.00 -0.10; O -3.47 1.46 0.52; Si 3.11 0.68 2.16; Si -2.61 -1.45 -2.44; Si -0.19 0.27 -3.90"}}}, "run_times": ["r²SCAN+rVV10 relaxation and vibrations of the free gas, in VASP (1 atoms): 45 s on 16 vCPUs (AMD EPYC).", "single points in r²SCAN+rVV10, then rev-vdW-DF2, then r²SCAN, then PBE0-D3(BJ), in VASP, 16 runs (1 to 111 atoms): 185 to 1,944 s each on 16 vCPUs (AMD EPYC, Intel Xeon).", "r²SCAN+rVV10 relaxation of the film alone, in VASP, 6 runs (110 atoms): 142 to 251 s each on 16 vCPUs (AMD EPYC, Intel Xeon).", "the search for sites and paths with the learned potential PET-MAD-S 1.6, 5 runs (111 atoms): 1,279 to 1,793 s each on 16 vCPUs (AMD EPYC, Intel Xeon).", "r²SCAN+rVV10 relaxation of the gas at a site, in VASP, 20 runs (111 atoms): 117 to 285 s each on 16 vCPUs (AMD EPYC, Intel Xeon).", "r²SCAN+rVV10 search for the saddle at a top, in VASP, 15 runs (111 atoms): 221 to 459 s each on 16 vCPUs (AMD EPYC, Intel Xeon).", "r²SCAN+rVV10 relaxations from both sides of the highest top, in VASP, 5 runs (111 atoms): 623 to 1,510 s each on 16 vCPUs (AMD EPYC, Intel Xeon).", "single points in r²SCAN+rVV10, in VASP, 10 runs (110 atoms): 177 to 423 s each on 16 vCPUs (AMD EPYC, Intel Xeon).", "r²SCAN+rVV10 vibrations of the gas in the held film, in VASP, 10 runs (111 atoms): 218 to 423 s each on 16 vCPUs (AMD EPYC, Intel Xeon)."]}